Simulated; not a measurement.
{"property": "how strain changes a hop's barrier", "host": "zinc-blende ZnTe", "formula": "ZnTe", "defect": "an interstitial Sn", "symbol": "Sn_i", "method": "Plane-wave PAW DFT, in a supercell of 256 sites with one k-point away from Γ, Gaussian smearing of 0.01 eV and no symmetry, at 0 K and without vibrations, dispersion or spin–orbit coupling. The starts are the lowest form and the highest saddle of the lowest path for long-range travel that a search with elastic bands had found in r²SCAN, without strain and with an older build. r²SCAN relaxed the atoms to 0.005 eV/Å without strain, and to 0.01 at each strain of the series. The saddle, to twice those forces, came from a minimum-mode search that tested its curvature and order once but not its ends, and was mostly followed by relaxations across that mode and our own Newton steps along it. HSE06 and PBEsol each moved the atoms again, without strain. Each method has its own lattice and elastic constants, and its cutoff's middle is 450 eV in r²SCAN, 390 eV in HSE06 and 390 eV in PBEsol. Each relaxed cell was searched for lower electronic states. A strained one starts from the unstrained structure and magnetic order, so another form may come lower under strain. Dipoles come from the stress less the perfect supercell's, averaged over the defect's own symmetry.", "known_error": "This kind missed its check against measurements. The main methods missed five measured migration volumes, all small, by 93% of their mean size on average. Only one was in a host with a gap, germanium, where r²SCAN has the right sign but over twice the size. No saddle's anisotropy was checked. A migration volume can depend on the supercell's size, mostly in oxides and Ge. In r²SCAN a larger supercell changed 13 of 77 migration volumes by over 10% and 0.5 Å³, with a median of 19% among those. Ten of them were among the 32 in oxides, and two among the five in Ge.", "definitions": "Strain and stress are positive in tension. The conventional cell's a lies along x and its b in the plane of x and y, and tensors are listed as xx, yy, zz, yz, xz and xy. The elastic dipole is minus the formation energy's slope in the strain, with the atoms' chemical potentials fixed. The relaxation volume is that energy's slope in the pressure, where 1 Å³ is 6.24 meV/GPa. It's the crystal's change of volume at a fixed number of sites. An atom's listed neighbours are only its nearest, and may leave out bonds that are over about a tenth longer. The barrier is the saddle's energy over the lowest form's, which needn't lie beside it, and leaves out the defect's formation. The migration dipole is the saddle's less the mean over the lowest form's orientations, and a positive migration volume means that pressure raises the barrier. Under biaxial strain the crystal is a film on the named plane with a free face, and under uniaxial stress a bar along the named direction with free sides, both by linear elasticity. Slopes are for the printed orientation under each equivalent plane or direction. The series takes at each sign the one that lowers the energy most, as if the defect could turn, and does so for the form and the saddle separately, so it gives the easiest copy of this hop, which needn't be enough for long-range travel. The barrier's slopes hold only while a strain splits the lowest form's orientations by less than kT.", "notes": ["Another saddle on the path lay within 0.15 eV of this one, and could become the highest under strain.", "Another form lay within 0.15 eV of the lowest, and could fall below it under strain.", "This charge needn't be the stable one at a given Fermi level.", "At a biaxial strain of -2% in r²SCAN, the lowest form may have changed its form, as an atom moved 0.88 Å and its energy is 37 meV lower than the stresses account for."], "host_crystal": {"space_group": "F-43m", "a_b_c_Å": {"r²SCAN": [6.114, 6.114, 6.114], "HSE06": [6.146, 6.146, 6.146], "PBEsol": [6.066, 6.066, 6.066]}, "volume_per_atom_Å3": {"r²SCAN": 28.57, "HSE06": 29.02, "PBEsol": 27.9}, "bulk_modulus_GPa": {"r²SCAN": 50, "HSE06": 48, "PBEsol": 50}, "elastic_constants_in_r²SCAN_GPa": {"C11": 72, "C12": 39, "C44": 34}, "band_gap_eV": {"r²SCAN": 1.8, "HSE06": 2.16, "PBEsol": 1.24}, "gap_under_pressure_meV_per_GPa": {"r²SCAN": 101.0, "HSE06": 109.3, "PBEsol": 94.1}}, "lowest_form": {"charge": 0, "net_spin_μB": 0, "structure_in_r²SCAN": {"point_group_within_0.04_Å": "3m", "in_words": "One Sn lies between the sites, with 1 Zn at 2.46 Å and 3 Te at 3.03 Å. One Zn has 1 Sn at 2.46 Å and 1 Te at 2.48 Å, and lies 0.93 Å from a site of Zn, which in the perfect crystal has 4 neighbours at a mean 2.65 Å. The host's other largest moves are Te by 0.75 Å, Te by 0.52 Å, Te by 0.52 Å and Te by 0.52 Å.", "nearest_atoms_Å": ["Zn 0.71 -0.71 0.71", "Sn -0.71 0.71 -0.71", "Te 2.14 -2.14 2.14", "Te -1.65 -2.02 -1.64", "Te 2.02 1.64 -1.64", "Te -1.64 1.64 2.02"]}, "Bader_charges_and_volumes_in_r²SCAN": "Sn +0.44 e and 26.8 Å³; Zn +0.22 e and 25.5 Å³; the perfect host's Te -0.61 e and 40.1 Å³; the perfect host's Zn +0.61 e and 17.0 Å³", "elastic_dipole_eV": {"r²SCAN": [14.9, 14.9, 14.9, -0.9, 0.9, -0.9], "HSE06": [14.1, 14.1, 14.1, -0.8, 0.8, -0.8], "PBEsol": [13.8, 13.8, 13.8, -0.7, 0.7, -0.7]}, "relaxation_volume_Å3": {"r²SCAN": 47.8, "HSE06": 47.6, "PBEsol": 43.8}}, "saddle": {"charge": 0, "net_spin_μB": 0, "structure_in_r²SCAN": {"point_group_within_0.04_Å": "mm2", "in_words": "One Sn lies between the sites, with 2 Zn at 2.52 Å and 1 Te at 2.67 Å. One Te lies between the sites, with 2 Zn at 2.60 Å and 1 Sn at 2.67 Å. A site of Te, which in the perfect crystal has 4 neighbours at a mean 2.65 Å, is empty, with 4 Zn at 3.06 to 3.17 Å from its middle. The host's other largest moves are Zn by 0.53 Å, Zn by 0.53 Å, Zn by 0.42 Å and Zn by 0.42 Å.", "nearest_atoms_Å": ["Te 1.35 0.00 0.00", "Sn -1.32 0.00 0.00", "Zn -1.84 1.74 -1.74", "Zn -1.84 -1.74 1.74", "Zn 1.88 -1.80 -1.80", "Zn 1.88 1.80 1.80"]}, "Bader_charges_and_volumes_in_r²SCAN": "Sn +0.31 e and 30.4 Å³; Te -0.72 e and 39.4 Å³", "elastic_dipole_eV": {"r²SCAN": [16.1, 12.7, 12.7, 0.9, 0.0, 0.0], "HSE06": [15.3, 12.2, 12.2, 0.9, 0.0, 0.0], "PBEsol": [14.5, 12.0, 12.0, 1.1, 0.0, 0.0]}, "relaxation_volume_Å3": {"r²SCAN": 44.5, "HSE06": 44.7, "PBEsol": 40.9}}, "hop": {"largest_moves_between_its_ends": "Sn by (-0.2, -1.1, 1.3) Å and Zn by (-0.6, -0.3, 0.5) Å", "barrier_eV": {"r²SCAN": 0.35, "HSE06": 0.43, "PBEsol": 0.43}, "migration_dipole_eV": {"r²SCAN": [1.3, -2.2, -2.2, 0.9, 0.0, 0.0], "HSE06": [1.2, -1.9, -1.9, 0.9, 0.0, 0.0], "PBEsol": [0.7, -1.7, -1.7, 1.1, 0.0, 0.0]}, "migration_volume_Å3": {"r²SCAN": -3.3, "HSE06": -2.9, "PBEsol": -3.0}, "slopes_of_the_barrier": {"meV_per_%_of_biaxial_strain": {"(0 0 1), (0 1 0)": {"r²SCAN": -15, "HSE06": -13, "PBEsol": -9}, "(1 0 0)": {"r²SCAN": 58, "HSE06": 51, "PBEsol": 42}}, "meV_per_%_of_strain_under_uniaxial_stress": {"[1 1 0], [1 -1 0], [1 0 -1], [1 0 1]": {"r²SCAN": -7, "HSE06": -7, "PBEsol": -4}, "[0 1 1]": {"r²SCAN": 20, "HSE06": 16, "PBEsol": 10}, "[0 1 -1]": {"r²SCAN": 38, "HSE06": 34, "PBEsol": 32}}}, "classical_rates_with_an_assumed_prefactor_of_1e13_per_s": {"at_400_°C": {"log10_of_hops_per_s": {"r²SCAN": 10.3, "HSE06": 9.8, "PBEsol": 9.8}, "factor_at_1_GPa_of_pressure": {"r²SCAN": 1.4, "HSE06": 1.4, "PBEsol": 1.4}, "range_of_the_methods_in_decades": 0.6}}}, "agreement_of_the_methods": "Each of the defect's volumes and slopes has 3 methods. Of the 7 that aren't close to zero, they agree on every sign, and their range is a median 15% of the largest size.", "series_in_r²SCAN": {"hydrostatic_pressure": {"volume_change_%": [-1.5, 0.0, 1.5], "pressure_GPa": [0.77, 0.0, -0.72], "lowest_form": {"change_in_formation_energy_meV": [226, 0, -219], "mean_distance_from_Sn_to_its_1_nearest_Zn_Å": [2.46, 2.465, 2.471]}, "saddle": {"change_in_formation_energy_meV": [210, 0, -204], "mean_distance_from_Sn_to_its_2_nearest_Zn_Å": [2.509, 2.517, 2.524]}, "barrier_eV": [0.338, 0.355, 0.369]}, "biaxial_strain_on_(0 0 1)_unless_another_is_named": {"strain_%": [-2.0, -1.0, 0.0, 1.0, 2.0], "stress_GPa": [-1.47, -0.71, 0.0, 0.66, 1.27], "volume_change_per_unit_strain": 0.91, "lowest_form": {"change_in_formation_energy_meV": [178, 131, 0, -139, -284], "mean_distance_from_Sn_to_its_1_nearest_Zn_Å": [2.466, 2.462, 2.465, 2.469, 2.472]}, "saddle": {"plane": ["(1 0 0)", "(1 0 0)", null, "(0 0 1)", "(0 0 1)"], "change_in_formation_energy_meV": [137, 73, 0, -182, -384], "mean_distance_from_Sn_to_its_2_nearest_Zn_Å": [2.503, 2.51, 2.517, 2.524, 2.529]}, "barrier_eV": [0.314, 0.296, 0.355, 0.312, 0.255]}, "uniaxial_stress_along_[1 1 0]_unless_another_is_named": {"strain_%": [-1.0, 0.0, 1.0], "stress_GPa": [-0.69, 0.0, 0.66], "volume_change_per_unit_strain": 0.45, "lowest_form": {"direction": ["[1 1 0]", null, "[1 -1 0]"], "change_in_formation_energy_meV": [55, 0, -81], "mean_distance_from_Sn_to_its_1_nearest_Zn_Å": [2.466, 2.465, 2.469]}, "saddle": {"direction": ["[0 1 -1]", null, "[1 1 0]"], "change_in_formation_energy_meV": [29, 0, -87], "mean_distance_from_Sn_to_its_2_nearest_Zn_Å": [2.51, 2.517, 2.52]}, "barrier_eV": [0.329, 0.355, 0.348]}}, "run_times": ["r²SCAN relaxation and search for lower states of the perfect supercell, in the DFT code (256 atoms): 494 s on 32 vCPUs (AMD EPYC).", "r²SCAN relaxation and search for lower states, in the DFT code, 2 runs (257 atoms): 775 to 1,068 s each on 32 vCPUs (AMD EPYC 9755).", "r²SCAN relaxations and searches for lower states under strain of the perfect supercell, in the DFT code, 6 runs (256 atoms): 1,006 to 2,238 s each on 32 vCPUs (AMD EPYC 9755).", "r²SCAN relaxations and searches for lower states under strain, in the DFT code (257 atoms): 5,312 s on 32 vCPUs (Intel Xeon 6975P-C).", "r²SCAN saddle search and search for lower states, in the DFT code (257 atoms): 3,861 s on 32 vCPUs (AMD EPYC 9755).", "r²SCAN saddle searches and searches for lower states under strain, in the DFT code (257 atoms): 7,333 s on 32 vCPUs (Intel Xeon 6975P-C).", "HSE06 relaxation and search for lower states of the perfect supercell, in the DFT code (256 atoms): 110 s on one H100.", "HSE06 relaxation and search for lower states, in the DFT code (257 atoms): 111 s on one H100.", "HSE06 saddle search and search for lower states, in the DFT code (257 atoms): 121 s on one H100.", "PBEsol relaxation and search for lower states of the perfect supercell, in the DFT code (256 atoms): 418 s on 32 vCPUs (AMD EPYC 9755).", "PBEsol relaxation and search for lower states, in the DFT code (257 atoms): 383 s on 32 vCPUs (Intel Xeon 6975P-C).", "PBEsol saddle search and search for lower states, in the DFT code (257 atoms): 497 s on 32 vCPUs (Intel Xeon 6975P-C)."]}